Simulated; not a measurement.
{"series": "On fluorides and fluorinated surfaces, MoO₂Cl₂ hands one Cl to a metal atom, and leaves with one of the surface's halogen atoms", "what_changes": "the surface", "about": "These values are gathered from the members' own records, and the series may have further members that aren't given here. A pair of members is compared in the methods that have both. The methods disagree on it if two put it in opposite orders, each by more than any stated margin, and it's otherwise too close to tell if one is within that margin. Signs are counted likewise. A percentage is null where the mean size is within the margin. Agreement between methods doesn't show that they're right.", "quantities": [{"quantity": "the largest rise on the whole way from the reactants to the products, any desorption included, in eV", "methods_and_checks": ["A model of a step in thermal atomic layer etching. Materials and reagents are varied systematically, so this pair needn't be a known or workable etch. A star marks what is bound to the surface. Each gas is the one written molecule, though some would condense or form dimers, as those of Al and Ga do strongly. Plane-wave PAW DFT on slabs in the DFT code, with no zero-point terms. A learned potential proposed the structures, r²SCAN+rVV10 converged them, and any other method is a single point on those. This sort missed our check against the temperatures at which chlorosilanes begin to exchange Cl for F on fluoride powders, which tests only an order. Over 14 cases, the path's highest point over the free reagent in r²SCAN+rVV10 put 16 of 22 like pairs (73%) in the measured order, where the mark was 75% and chance gives 50%. No other reagent or sort of surface was tested. Si(CH₃)₄, which doesn't react, lay above SiCl₄ on 5 of the 5 fluorides that have both values, where the mark was 5 of 6. No single step's measured barrier was found. RPBE has no dispersion term, so can put a state that dispersion binds, as it does a large adsorbed molecule, far too high. The methods' agreement is therefore also counted without it. A search with twice the effort and another seed led DFT to a highest saddle or a product over 0.1 eV lower in 8 of 28 repeated cases (by up to 1.19 eV), and to another sort of outcome in 3. On bare oxides alone, it found a lower one in 4 of 7. "], "members": [{"member": "LaF₃(0001)", "note": "F* + MoO₂Cl₂ → Cl* + MoO₂FCl. Mo goes to a bridging F of the same La atom. The Mo–F bond is already made at the path's start, and its forming may have a barrier. In r²SCAN+rVV10 this path's own products lie 1.1 eV above the saddle. In r²SCAN+rVV10 it is the leaving molecule's desorption (with any later settling of the surface), after the exchange, from the most strongly bound state that a separate search found, into which no path was calculated. Its own record lists a doubt.", "r²SCAN+rVV10": 1.51, "HSE06-D3(BJ)": 1.43, "rev-vdW-DF2": 1.14, "RPBE": 0.35, "ωB97M-V": 1.45}, {"member": "LiF(100)", "note": "F* + MoO₂Cl₂ → Cl* + MoO₂FCl. Mo goes to a bridging F of the same Li atom. No saddle was found on its path, and the barrier is unknown."}, {"member": "fluorinated wurtzite ZnO(10-10), with 11.9 F per nm²", "note": "F* + MoO₂Cl₂ → Cl* + MoO₂FCl. Mo goes to a bridging F of the same Zn atom. The Mo–F bond is already made at the path's start, and its forming may have a barrier. In r²SCAN+rVV10 this path's own products lie 0.2 eV above the saddle. No path was converged up to one of its minima, so a higher saddle may lie there. It's on the prepared surface, which can rebuild to a lower form. HSE06-D3(BJ) is less sure here. In r²SCAN+rVV10 it is the leaving molecule's desorption (with any later settling of the surface), after the exchange, from the most strongly bound state that was found, into which no path was calculated. Along the path alone it's 0.98 eV. Its own record lists a doubt. Off the path, the search met a minimum at -1.58 eV in r²SCAN+rVV10, in which bonds have already changed (Mo145–Cl148 parted). So there may be an easier way, and no value counts from it. ", "r²SCAN+rVV10": 1.4, "HSE06-D3(BJ)": 0.96, "rev-vdW-DF2": 0.67, "ωB97M-V": 1.24}]}, {"quantity": "the saddle's energy from the gas, in eV", "methods_and_checks": ["A model of a step in thermal atomic layer etching. Materials and reagents are varied systematically, so this pair needn't be a known or workable etch. A star marks what is bound to the surface. Each gas is the one written molecule, though some would condense or form dimers, as those of Al and Ga do strongly. Plane-wave PAW DFT on slabs in the DFT code, with no zero-point terms. A learned potential proposed the structures, r²SCAN+rVV10 converged them, and any other method is a single point on those. This sort missed our check against the temperatures at which chlorosilanes begin to exchange Cl for F on fluoride powders, which tests only an order. Over 14 cases, the path's highest point over the free reagent in r²SCAN+rVV10 put 16 of 22 like pairs (73%) in the measured order, where the mark was 75% and chance gives 50%. No other reagent or sort of surface was tested. Si(CH₃)₄, which doesn't react, lay above SiCl₄ on 5 of the 5 fluorides that have both values, where the mark was 5 of 6. No single step's measured barrier was found. RPBE has no dispersion term, so can put a state that dispersion binds, as it does a large adsorbed molecule, far too high. The methods' agreement is therefore also counted without it. A search with twice the effort and another seed led DFT to a highest saddle or a product over 0.1 eV lower in 8 of 28 repeated cases (by up to 1.19 eV), and to another sort of outcome in 3. On bare oxides alone, it found a lower one in 4 of 7. "], "members": [{"member": "LaF₃(0001)", "note": "F* + MoO₂Cl₂ → Cl* + MoO₂FCl. Mo goes to a bridging F of the same La atom. The Mo–F bond is already made at the path's start, and its forming may have a barrier. In r²SCAN+rVV10 this path's own products lie 1.1 eV above the saddle. Its own record lists a doubt.", "r²SCAN+rVV10": -1.19, "HSE06-D3(BJ)": -1.25, "rev-vdW-DF2": -0.82, "RPBE": 0.35, "ωB97M-V": -1.27}, {"member": "LiF(100)", "note": "F* + MoO₂Cl₂ → Cl* + MoO₂FCl. Mo goes to a bridging F of the same Li atom. No saddle was found on its path, and the barrier is unknown."}, {"member": "fluorinated wurtzite ZnO(10-10), with 11.9 F per nm²", "note": "F* + MoO₂Cl₂ → Cl* + MoO₂FCl. Mo goes to a bridging F of the same Zn atom. The Mo–F bond is already made at the path's start, and its forming may have a barrier. In r²SCAN+rVV10 this path's own products lie 0.2 eV above the saddle. No path was converged up to one of its minima, so a higher saddle may lie there. It's on the prepared surface, which can rebuild to a lower form. Its own record lists a doubt. Off the path, the search met a minimum at -1.58 eV in r²SCAN+rVV10, in which bonds have already changed (Mo145–Cl148 parted). So there may be an easier way, and no value counts from it.", "r²SCAN+rVV10": -0.65, "HSE06-D3(BJ)": -0.62, "rev-vdW-DF2": -0.32, "RPBE": 0.76, "ωB97M-V": -0.62}], "agreement": {"margin": 0.03, "all methods but RPBE": {"on_each_member's_sign": {"agree": 2, "disagree": 0}, "on_each_pair's_order": {"agree": 1, "disagree": 0}}, "all methods": {"on_each_member's_sign": {"agree": 0, "disagree": 2}, "on_each_pair's_order": {"agree": 1, "disagree": 0}}, "HSE06-D3(BJ) against r²SCAN+rVV10": {"on_each_member's_sign": {"agree": 2, "disagree": 0}, "on_each_pair's_order": {"agree": 1, "disagree": 0}, "mean_difference": -0.015, "mean_absolute_difference_as_percent_of_the_mean_size": 4.9, "mean_absolute_difference_in_changes_between_members_as_percent_of_their_mean_size": 16.7}, "rev-vdW-DF2 against r²SCAN+rVV10": {"on_each_member's_sign": {"agree": 2, "disagree": 0}, "on_each_pair's_order": {"agree": 1, "disagree": 0}, "mean_difference": 0.35, "mean_absolute_difference_as_percent_of_the_mean_size": 38.0, "mean_absolute_difference_in_changes_between_members_as_percent_of_their_mean_size": 7.4}, "ωB97M-V against r²SCAN+rVV10": {"on_each_member's_sign": {"agree": 2, "disagree": 0}, "on_each_pair's_order": {"agree": 1, "disagree": 0}, "mean_difference": -0.025, "mean_absolute_difference_as_percent_of_the_mean_size": 6.0, "mean_absolute_difference_in_changes_between_members_as_percent_of_their_mean_size": 20.4}, "RPBE against r²SCAN+rVV10": {"on_each_member's_sign": {"agree": 0, "disagree": 2}, "on_each_pair's_order": {"agree": 1, "disagree": 0}, "mean_difference": 1.48, "mean_absolute_difference_as_percent_of_the_mean_size": 160.3, "mean_absolute_difference_in_changes_between_members_as_percent_of_their_mean_size": 24.1}}}, {"quantity": "the adsorption energy, in eV", "methods_and_checks": ["A model of a step in thermal atomic layer etching. Materials and reagents are varied systematically, so this pair needn't be a known or workable etch. A star marks what is bound to the surface. Each gas is the one written molecule, though some would condense or form dimers, as those of Al and Ga do strongly. Plane-wave PAW DFT on slabs in the DFT code, with no zero-point terms. A learned potential proposed the structures, r²SCAN+rVV10 converged them, and any other method is a single point on those. This sort missed our check against the temperatures at which chlorosilanes begin to exchange Cl for F on fluoride powders, which tests only an order. Over 14 cases, the path's highest point over the free reagent in r²SCAN+rVV10 put 16 of 22 like pairs (73%) in the measured order, where the mark was 75% and chance gives 50%. No other reagent or sort of surface was tested. Si(CH₃)₄, which doesn't react, lay above SiCl₄ on 5 of the 5 fluorides that have both values, where the mark was 5 of 6. No single step's measured barrier was found. RPBE has no dispersion term, so can put a state that dispersion binds, as it does a large adsorbed molecule, far too high. The methods' agreement is therefore also counted without it. A search with twice the effort and another seed led DFT to a highest saddle or a product over 0.1 eV lower in 8 of 28 repeated cases (by up to 1.19 eV), and to another sort of outcome in 3. On bare oxides alone, it found a lower one in 4 of 7. "], "members": [{"member": "LaF₃(0001)", "note": "F* + MoO₂Cl₂ → Cl* + MoO₂FCl. The gas is bound as an adduct, by its Mo to the surface's F. Its own record lists a doubt.", "r²SCAN+rVV10": -1.39, "HSE06-D3(BJ)": -1.46, "rev-vdW-DF2": -1.06, "RPBE": 0.09, "ωB97M-V": -1.42}, {"member": "LiF(100)", "note": "F* + MoO₂Cl₂ → Cl* + MoO₂FCl. The gas is bound as an adduct, by its Mo to the surface's F. HSE06-D3(BJ) is less sure here.", "r²SCAN+rVV10": -0.72, "HSE06-D3(BJ)": -0.89, "rev-vdW-DF2": -0.49, "RPBE": 0.27, "ωB97M-V": -0.62}, {"member": "fluorinated wurtzite ZnO(10-10), with 11.9 F per nm²", "note": "F* + MoO₂Cl₂ → Cl* + MoO₂FCl. The gas is bound as an adduct, by its Mo to the surface's O. It's on the prepared surface, which can rebuild to a lower form. HSE06-D3(BJ) is less sure here. Its own record lists a doubt. In the adsorbed complex, from which the barrier counts, the gas's O147 has taken the site of F139, which has moved 2.4 Å, and Zn136 has let go of O128. The barrier includes undoing both. No path straight on from that complex was calculated, so the exchange may be easier. Off the path, the search met a minimum at -1.58 eV in r²SCAN+rVV10, in which bonds have already changed (Mo145–Cl148 parted). So there may be an easier way, and no value counts from it.", "r²SCAN+rVV10": -1.27, "HSE06-D3(BJ)": -0.85, "ωB97M-V": -1.09}]}, {"quantity": "the reaction energy, in eV", "methods_and_checks": ["A model of a step in thermal atomic layer etching. Materials and reagents are varied systematically, so this pair needn't be a known or workable etch. A star marks what is bound to the surface. Each gas is the one written molecule, though some would condense or form dimers, as those of Al and Ga do strongly. Plane-wave PAW DFT on slabs in the DFT code, with no zero-point terms. A learned potential proposed the structures, r²SCAN+rVV10 converged them, and any other method is a single point on those. This sort missed our check against the temperatures at which chlorosilanes begin to exchange Cl for F on fluoride powders, which tests only an order. Over 14 cases, the path's highest point over the free reagent in r²SCAN+rVV10 put 16 of 22 like pairs (73%) in the measured order, where the mark was 75% and chance gives 50%. No other reagent or sort of surface was tested. Si(CH₃)₄, which doesn't react, lay above SiCl₄ on 5 of the 5 fluorides that have both values, where the mark was 5 of 6. No single step's measured barrier was found. RPBE has no dispersion term, so can put a state that dispersion binds, as it does a large adsorbed molecule, far too high. The methods' agreement is therefore also counted without it. A search with twice the effort and another seed led DFT to a highest saddle or a product over 0.1 eV lower in 8 of 28 repeated cases (by up to 1.19 eV), and to another sort of outcome in 3. On bare oxides alone, it found a lower one in 4 of 7. "], "members": [{"member": "LaF₃(0001)", "note": "F* + MoO₂Cl₂ → Cl* + MoO₂FCl. Its own record lists a doubt.", "r²SCAN+rVV10": -0.07, "HSE06-D3(BJ)": -0.14, "rev-vdW-DF2": -0.04, "RPBE": 0.07, "ωB97M-V": -0.17}, {"member": "LiF(100)", "note": "F* + MoO₂Cl₂ → Cl* + MoO₂FCl.", "r²SCAN+rVV10": 0.34, "HSE06-D3(BJ)": 0.22, "rev-vdW-DF2": 0.41, "RPBE": 0.48, "ωB97M-V": 0.29}, {"member": "fluorinated wurtzite ZnO(10-10), with 11.9 F per nm²", "note": "F* + MoO₂Cl₂ → Cl* + MoO₂FCl. It's on the prepared surface, which can rebuild to a lower form. Its own record lists a doubt.", "r²SCAN+rVV10": -0.49, "HSE06-D3(BJ)": -0.52, "rev-vdW-DF2": -0.48, "RPBE": -0.4, "ωB97M-V": -0.5}], "agreement": {"margin": 0.03, "all methods but RPBE": {"on_each_member's_sign": {"agree": 3, "disagree": 0}, "on_each_pair's_order": {"agree": 3, "disagree": 0}}, "all methods": {"on_each_member's_sign": {"agree": 2, "disagree": 1}, "on_each_pair's_order": {"agree": 3, "disagree": 0}}, "HSE06-D3(BJ) against r²SCAN+rVV10": {"on_each_member's_sign": {"agree": 3, "disagree": 0}, "on_each_pair's_order": {"agree": 3, "disagree": 0}, "mean_difference": -0.0733, "mean_absolute_difference_as_percent_of_the_mean_size": 24.4, "mean_absolute_difference_in_changes_between_members_as_percent_of_their_mean_size": 10.8}, "rev-vdW-DF2 against r²SCAN+rVV10": {"on_each_member's_sign": {"agree": 3, "disagree": 0}, "on_each_pair's_order": {"agree": 3, "disagree": 0}, "mean_difference": 0.0367, "mean_absolute_difference_as_percent_of_the_mean_size": 12.2, "mean_absolute_difference_in_changes_between_members_as_percent_of_their_mean_size": 7.2}, "ωB97M-V against r²SCAN+rVV10": {"on_each_member's_sign": {"agree": 3, "disagree": 0}, "on_each_pair's_order": {"agree": 3, "disagree": 0}, "mean_difference": -0.0533, "mean_absolute_difference_as_percent_of_the_mean_size": 17.8, "mean_absolute_difference_in_changes_between_members_as_percent_of_their_mean_size": 10.8}, "RPBE against r²SCAN+rVV10": {"on_each_member's_sign": {"agree": 2, "disagree": 1}, "on_each_pair's_order": {"agree": 3, "disagree": 0}, "mean_difference": 0.123, "mean_absolute_difference_as_percent_of_the_mean_size": 41.1, "mean_absolute_difference_in_changes_between_members_as_percent_of_their_mean_size": 6.0}}}]}